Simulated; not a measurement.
{"formula": "CuAuO2", "space_group": "C2/m", "property": "a calculation that gave no result", "of": {"calculation": "magnetocrystalline anisotropy", "settings": {"functional": "r2SCAN", "self-consistent": false}}, "method": {"name": "magnetocrystalline anisotropy, for the crystal as relaxed in r²SCAN", "program": "dft"}, "notes": ["The remaining notes are on the crystal's structure and ground state.", "r²SCAN binds monovalent Cu in oxides too weakly against divalent Cu and the metal, by about 0.1 eV for each Cu atom in our test against measurement. So it makes Cu₂O unstable against CuO and Cu, though the real one is stable.", "Without a U, r²SCAN can turn an insulating oxide or halide with moments into a metal.", "r²SCAN can give a metal moments that are too large, or that the real one lacks, and can choose the wrong order."], "caution": "The crystal's structure or ground state is in some doubt; see the notes after the results.", "structure": {"cell": {"a": 6.045, "b": 2.787, "c": 6.08, "beta": 97.59}, "sites": [["Cu", "2a", 0, 0, 0], ["Au", "2d", 0, 0.5, 0.5], ["O", "4i", 0.4102, 0, 0.1716]], "relaxed_in": "r²SCAN", "starting_structure": "a calculated one from the Materials Project"}, "ground_state": {"method": "r²SCAN", "program": "dft", "energy_above_hull_meV_per_atom": 24, "magnetic_order": "ferromagnetic", "kind_of_order_is_decided_in_this_method": false}, "notes_on_the_results": {"notes": ["The anisotropy is not settled, since the spins' response to spin–orbit coupling could not be solved.", "The remaining notes are on the crystal's structure and ground state.", "The crystal lies 24 meV per atom above another structure of this formula, one built by analogy with a form of AgCuO₂, in space group P6_3/mmc.", "The magnetic order is undecided, since the lowest states are too close to rank with confidence."]}, "run_times": {"this_calculation": ["r²SCAN single point with force-theorem magnetic anisotropy (4 atoms, 810 k-points, spin-polarised): 66 s on 4 vCPUs (AMD EPYC).", "pymatgen, Ewald sums of magnetic dipoles: 1 s on 4 vCPUs (AMD EPYC).", "r²SCAN single point with force-theorem magnetic anisotropy, stopped by an error (4 atoms, 810 k-points, 6,480-point k-mesh for the non-self-consistent bands, spin-polarised): 64 s on 16 vCPUs (AMD EPYC).", "Together these used 22 vCPU-minutes."]}}